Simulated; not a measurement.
{"formula": "Sr2Se3", "space_group": "C2/c", "property": "effective masses", "method": {"name": "r²SCAN+rVV10 without spin–orbit coupling or phonons, as the bare bands' conductivity masses, averaged over each edge's carriers at 300 K", "program": "The DFT code and BoltzTraP2 26.3.1", "known_error": "In our tests against HSE06 with spin–orbit coupling, r²SCAN's mean masses were 8% off for the electrons of 12 semiconductors and 13% off for the holes of nine, which were mostly too light."}, "notes": ["A carrier's mass is the harmonic mean over directions.", "The distance to the next band is the least at one k-point, among the states within 0.1 eV of the edge.", "Coordinates of k are in the reciprocal axes of the conventional cell.", "The remaining notes are on the crystal's structure and ground state.", "The gap in r²SCAN+rVV10 is typically 20 to 30% too narrow, by our tests."], "structure": {"cell": {"a": 9.913, "b": 8.059, "c": 8.436, "beta": 123.27}, "sites": [["Sr", "8f", 0.1637, 0.2158, 0.1573], ["Se", "4e", 0, 0.9304, 0.25], ["Se", "8f", 0.1321, 0.4668, 0.4019]], "relaxed_in": "r²SCAN+rVV10", "starting_structure": "a calculated one from the Open Quantum Materials Database"}, "values": {"electron_mass_mₑ": 0.53, "electron_masses_by_direction_mₑ": {"at 20° from the normal to the bc plane": 0.19, "at 20° from c": 4.8, "along b": 8.4}, "electron_density_of_states_mass_mₑ": 2.6, "effective_density_of_conduction_states_at_300_K_per_cm3": 1.1e+20, "conduction_bottom_at": "near k = (0.61, 0, −0.15)", "distance_to_the_next_conduction_band_eV": 0.0, "hole_mass_mₑ": 1.2, "hole_masses_by_direction_mₑ": {"at 19° from the normal to the bc plane": 0.65, "along b": 1.5, "at 19° from c": 3.4}, "hole_density_of_states_mass_mₑ": 5.1, "effective_density_of_valence_states_at_300_K_per_cm3": 2.9e+20, "valence_top_at": "near k = (0.59, 0.37, 0.05)", "distance_to_the_next_valence_band_eV": 0.06}, "ground_state": {"method": "r²SCAN+rVV10", "program": "dft", "energy_above_hull_meV_per_atom": 79, "magnetic_order": "none"}, "run_times": {"this_property": ["r²SCAN+rVV10 single point with band energies, 6 runs (10 atoms, 36 k-points): from 8 s (bands at 54 k-points) to 21 s (bands at 258 k-points) on 16 vCPUs, summing to 85 s.", "r²SCAN+rVV10 single point with band energies (10 atoms, 36 k-points, bands at 2 k-points): 8 s on 4 vCPUs (AMD EPYC).", "BoltzTraP2, band interpolation and Boltzmann transport (10 atoms, 5 bands, 768 irreducible k-points): 29 s on 4 vCPUs (AMD EPYC).", "Together these used 25 vCPU-minutes."]}}